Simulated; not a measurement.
{"what": "One He atom of 15 eV hits bare W(100), along the normal, as an ion from a plasma would", "aimed_at": "point 24 of an evenly scattered sequence", "series": "Other records change one of the energy, the projectile, the angle, the aim and the surface.", "method": "Born–Oppenheimer dynamics on r²SCAN forces from plane-wave PAW DFT in VASP, at a cutoff of 400 eV, with the PAW files W_sv_GW and He_GW, one k-point off Γ, Gaussian smearing of 0.2 eV and no dipole correction. Our script moved the atoms by velocity Verlet, with a varying time step. The slab was relaxed in r²SCAN, to forces of 0.04 eV/Å, and starts at rest, with no thermal or zero-point motion. The He arrives as a neutral atom with 15 eV far from the surface, and stands for an ion that has been neutralised on its way in. The atoms at the slab's back are on weak springs, with friction and a mass of at least 16 daltons, so that they take up the shock as a deep solid would. Atoms over 3.6 Å to the side of the first contact have a weaker friction, which takes up what would have spread sideways, unless the projectile has touched them or they're off their sites. Spin-polarised states are tried as atoms come loose, but only for H and for those with two or more unpaired electrons when free, and not always for fast ones, which can be taken out from 1 Å beyond a bond's length. If a trial's state is lower, and the atom or group that gains the moment is loose, that gets the difference back as motion, having been pulled back by too high a state. Otherwise the difference is lost. Whatever comes clear of the slab is taken out of the cell, and its energy is corrected for the rest of its way by calculating it and the slab apart. The run ends 60 fs after the last atom had 1 eV or was on its way out, or at a limit of time or steps. It goes on for up to 510 fs after the hardest collision while a halogen, or a projectile heavier than He, is driven in and most of the energy is potential, since it may then rebound. If a bond has changed, an atom other than H is over 2 Å from its place, or the slab has gained or lost an atom, it's then relaxed with its back held, which is a sudden quench.", "surface": "The slab was cut from the bulk crystal, with 7 atomic layers. The lowest 2 are held at the bulk's places. The cell is narrower than the usual one, in which the electrons converged too slowly. That should matter little, since He of this energy hardly moves W. For this impact it was thickened by 1.6 Å of its crystal. The cell is W₆₄, over 80 Å², and 11.1 Å thick. Here only 8 atoms count as its back, and the rest are free. In r²SCAN its top layer relaxed into the c(2×2) zigzag, with its atoms 0.28 Å to either side of their ideal places.", "known_errors": "This is one trajectory, and no yield or mean. The first collision changes smoothly with the aim and the energy, but what leaves and what damage stays can change wholly with a shift of a few tenths of an Å, as a real surface's vibrations would bring. The surface is undamaged, where one under a plasma is soon disordered. The electrons stay in their ground state, so an ion's neutralisation energy and any heating of the electrons are left out. Along the part of its path that lies no more than 1 Å outside the slab, Lindhard and Scharff's formula puts the projectile's loss to them at 1.7 eV (11% of its energy), which is only a rough guide for so slow an atom. The usual cells' sizes and frictions were tested with the learned potential NEP89 and a ZBL repulsion, on 780 impacts of Ar at 25 to 75 eV on 13 surfaces, against cells of about 800 to 1,500 atoms, which for the amorphous ones were wider but no deeper. The projectile's fate was the same in 97%, and the energy that it kept differed by a mean 0.4% of the impact's. Where either cell lost an atom off its top, both lost as many in about 70%. The counts of broken bonds differed by 28% of their mean. In r²SCAN this method passed our check against measured scattering and trapping of noble gases on Pt and W, which doesn't test damage or sputtering. For Xe of 4 to 14 eV on Pt(111), the 89 of 96 trajectories that left at the measured angles lost a mean 47% of their energy, against 53% measured at 800 K (Rettner, Barker and Bethune, Phys. Rev. Lett. 67, 2183 (1991), read off a later replot). Their mean error was 11% of the loss, and 34% of its larger changes, of which 94% had the right sign. That met the mark that we had set beforehand. Of He atoms of 8, 15 and 25 eV on W(100), in a narrower cell of 64 atoms with the c(2×2) reconstruction, 0 of 32, 4 of 32, 9 of 32 weren't reflected, which a thin slab and a short run overstate, against 1%, 6%, 20% measured (van Gorkum and Kornelsen, Radiat. Eff. 52, 25 (1980)). That met the mark that we had set beforehand.", "depths": "Depths count down from the host's top, which is the highest atom of its own elements in the slab at rest, outside any loose molecule, and are negative above that. Bonds are judged by distance.", "first_atoms_near_the_line_of_flight_in_r²SCAN": [{"atom": "W", "depth_Å": 0.0, "off_the_line_by_Å": 1.63, "bonded_to": "9 W", "its_shortest_bond_Å": 2.49, "Bader_charge_e": -0.11}, {"atom": "W", "depth_Å": 1.5, "off_the_line_by_Å": 1.06, "bonded_to": "13 W", "its_shortest_bond_Å": 2.49, "Bader_charge_e": 0.07}, {"atom": "W", "depth_Å": 3.1, "off_the_line_by_Å": 1.39, "bonded_to": "14 W", "its_shortest_bond_Å": 2.72, "Bader_charge_e": 0.02}, {"atom": "W", "depth_Å": 3.1, "off_the_line_by_Å": 1.97, "bonded_to": "14 W", "its_shortest_bond_Å": 2.71, "Bader_charge_e": 0.02}], "outcome_in_r²SCAN": "The He is reflected, and keeps 5.90 eV (39.3% of its energy). Nothing else leaves within 240 fs. No bond is left broken or new.", "the_trajectory_in_r²SCAN": {"fs": 240, "steps": 159, "the_projectile's_greatest_depth_Å": 2.31, "its_closest_approaches_Å": {"W": 1.18}, "what_came_clear": [{"what": "He", "through": "the top", "clear_after_fs": 120, "kinetic_energy_far_away_eV": 5.9, "degrees_from_the_normal": 13, "turned_by_degrees": 167, "cost_of_the_rest_of_its_way_when_taken_out_eV": -0.01}], "greatest_kinetic_energy_of_one_of_the_slab's_atoms_eV": {"W": {"in_the_trajectory": 1.37, "from_a_head-on_collision_of_two_free_atoms": 1.25}}, "where_the_energy_is_at_the_end_eV": {"the_motion_of_all_that_left": 5.9, "the_motion_of_all_that_stayed": 3.72, "potential_energy": 3.53, "taken_up_by_friction": 1.84, "lost_by_the_total's_error": 0.02}, "some_steps": {"columns": ["fs", "the projectile's depth, Å", "its kinetic energy, eV", "its nearest atom, Å", "the slab's kinetic energy, eV", "the potential energy, eV"], "rows": [[0.5, -3.12, 14.95, "W 3.52", 0.0, 0.04], [2.9, -2.47, 14.83, "W 2.96", 0.0, 0.16], [5.3, -1.82, 14.53, "W 2.45", 0.0, 0.46], [7.8, -1.17, 13.83, "W 2.01", 0.0, 1.17], [10.4, -0.53, 12.3, "W 1.71", 0.0, 2.7], [13.2, 0.12, 10.35, "W 1.67", 0.02, 4.64], [16.3, 0.75, 5.88, "W 1.31", 0.1, 9.08], [20.0, 1.17, 7.29, "W 1.55", 0.42, 7.27], [23.6, 1.47, 1.4, "W 1.18", 0.7, 13.02], [32.7, 2.09, 3.08, "W 1.38", 1.82, 10.19], [69.0, 1.3, 1.65, "W 1.63", 3.15, 10.24], [100.7, -0.74, 3.73, "W 1.52", 2.61, 8.5], [116.9, -3.27, 5.88, "W 3.49", 3.25, 5.41], [161.6, null, null, null, 4.52, 3.71], [203.6, null, null, null, 3.13, 4.54]]}}, "the_hardest_collision": {"about": "The step with the greatest force on the projectile, before anything had left. Its potential energy counts from the slab at rest and the projectile far away, and is a single point in each method on r²SCAN's structures. ", "fs": 23.6, "depth_Å": 1.47, "nearest_atom": "W", "distance_Å": 1.18, "r²SCAN_force_eV_per_Å": 37.6, "the_projectile's_kinetic_energy_eV": 1.4, "potential_energy_eV": {"r²SCAN": 13.02, "r²SCAN+rVV10": 12.96, "PBEsol": 12.46, "RPBE": 13.43}, "the_methods'_spread": "0.97 eV, which is 6% of the impact's energy"}, "starting_structure": {"about": "36 atoms at and beneath the first contact, relaxed in r²SCAN. All places are in Cartesian Å, with x and y from the aim, and z from the host's top. The line of flight crosses x = y = 0 at z = 2.00.", "cell": [[0.0, 8.942, 0.0], [-8.942, -4.471, 0.0], [0.0, 0.0, 25.1]], "atoms": ["W 0.50 1.55 0.00", "W -1.71 -1.24 0.00", "W 0.50 -2.92 0.00", "W 2.76 -1.24 0.00", "W -1.71 3.23 0.00", "W 2.76 3.23 0.00", "W -3.97 1.55 0.00", "W -3.97 -2.92 0.00", "W 0.51 -0.92 -1.50", "W -1.72 1.23 -1.50", "W 2.75 1.24 -1.50", "W 0.51 3.55 -1.50", "W -1.72 -3.24 -1.50", "W -3.96 -0.92 -1.50", "W 2.75 -3.23 -1.50", "W 4.98 -0.92 -1.50", "W 0.52 1.29 -3.10", "W -1.72 -0.98 -3.10", "W 2.75 -0.97 -3.10", "W 0.52 -3.18 -3.10", "W -1.72 3.50 -3.10", "W -3.96 1.29 -3.10", "W 2.75 3.50 -3.10", "W -3.96 -3.18 -3.10", "W 0.52 -0.96 -4.66", "W -1.71 1.28 -4.66", "W 2.76 1.28 -4.66", "W 0.52 3.51 -4.66", "W -1.71 -3.19 -4.66", "W -3.95 -0.96 -4.66", "W 2.76 -3.19 -4.66", "W 4.99 -0.96 -4.66", "W 0.52 1.28 -6.27", "W -1.71 -0.96 -6.27", "W 2.76 -0.96 -6.27", "W 0.52 -3.19 -6.27"]}, "run_times": ["r²SCAN relaxation in VASP, 3 runs (64 atoms): 2,251 to 3,655 s each on 32 vCPUs (AMD EPYC).", "single points of a free atom or molecule in VASP, in several spin states (r²SCAN) (1 atoms): 33 s on 16 vCPUs (AMD EPYC).", "a leg of a r²SCAN trajectory in VASP, 2 runs (65 atoms): 1,955 to 12,039 s each on 32 vCPUs (AMD EPYC).", "single points in VASP (r²SCAN, r²SCAN+rVV10, PBEsol, RPBE), 2 runs (64 to 65 atoms): 1,292 to 1,314 s each on 32 vCPUs (AMD EPYC, Intel Xeon).", "single points of a free atom or molecule in VASP, in several spin states (r²SCAN, r²SCAN+rVV10, PBEsol, RPBE) (1 atoms): 79 s on 16 vCPUs (AMD EPYC).", "r²SCAN single point in VASP, with Bader's charges by critic2 (64 atoms): 726 s on 32 vCPUs (Intel Xeon)."]}